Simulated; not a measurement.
{"formula": "CdV2O4", "space_group": "I4_1/a", "property": "magnetic ground state among collinear orders", "method": {"name": "r²SCAN+U (U = 1 eV on V)", "program": "dft", "known_error": "On oxides and halides with a U in our tests, it told rightly whether a magnet has a net moment or is an antiferromagnet in 158 of 184, missed measured ordered moments by 0.3 μB on average, and gave an order to 10 of 11 that really have none. Its competing phases and elements may have used one too. Put on one zero, their energies agreed within 0.13 meV per atom in nine of ten, but about one magnetic run in fifty ended in another state."}, "notes": ["The moments are spins alone, and a site's is that within a sphere whose radius is about 0.4 of its atom's shortest bond.", "In our tests on oxides, the gap in r²SCAN with a U missed measured ones by 0.5 eV on average, and was about as often too wide as too narrow.", "With a U, an order of the d orbitals can distort a crystal far more than it really does."], "caution": "Some of these results are doubtful; see the notes after them.", "values": {"magnetic_order": "antiferromagnetic", "kind_of_order_is_decided_in_this_method": false, "net_moment_μB_per_formula_unit": 0.0, "site_moments_μB": {"V": [1.54, -1.54]}, "list_of_orders": [{"order": "parallel spins", "energy_meV_per_magnetic_atom": 0}, {"order": "the ground state's order (spins opposed in 1/4 of the V–V pairs at 3.06 Å, half at 3.13 Å and half at 5.26 Å)", "energy_meV_per_magnetic_atom": 0.5}, {"order": "spins opposed in half of the V–V pairs at 3.06 Å, all at 3.13 Å and none at 5.26 Å", "energy_meV_per_magnetic_atom": 1.5}, {"order": "spins opposed in 1/4 of the V–V pairs at 3.06 Å, 1/4 at 3.13 Å and half at 5.26 Å", "energy_meV_per_magnetic_atom": 2.2}, {"order": "spins opposed in all of the V–V pairs at 3.06 Å, none at 3.13 Å and none at 5.26 Å", "energy_meV_per_magnetic_atom": 15.0}]}, "structure": {"origin_choice": 2, "cell": {"a": 6.232, "c": 8.508}, "sites": [["Cd", "4a", 0, 0.25, 0.125], ["V", "8d", 0, 0, 0.5], ["O", "16f", 0.0096, 0.0369, 0.735]], "relaxed_in": "r²SCAN+U (U = 1 eV on V)", "starting_structure": "a measured one from the Crystallography Open Database"}, "ground_state": {"method": "r²SCAN+U", "program": "dft", "energy_above_hull_meV_per_atom": 0}, "notes_on_the_results": {"notes": ["The lowest orders lie so close that the rougher and the final runs rank them differently, so the kind of order isn't decided.", "By their coarse meshes of k-points, the list's energies can be several meV off.", "The crystal's relaxation began in space group Fd-3m with 14 atoms in the primitive cell, and didn't keep that symmetry.", "Spins are opposed in 1/4 of the V–V pairs at 3.06 Å and in all at 3.10 Å. The spins form (110) layers 2.2 Å apart, two up and two down. In the usual cubic axes of the undistorted crystal, they are (100) layers.", "This is the lowest state found from ten collinear starts. The list's distances and energies, per V, are from rougher runs with fewer k-points, on the structure relaxed from parallel spins. With the two compared states relaxed and with the full k-points, this state lies 0.6 meV per V below parallel spins. The list leaves out further states, from +3.2 up.", "The electrons with a U may settle in several states, and this is the lowest that a search found in this cell. The orbitals with a U have less symmetry than the starting structure, and the atoms were free to follow. A run that starts from free atoms' orbitals, with high parallel spins, ends instead in a metal. That lies 62 meV per atom above the lowest state that a search of the orbitals finds, with both on a starting guess that a learned potential had relaxed and DFT hadn't."]}}